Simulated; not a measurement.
{"formula": "V2O3", "space_group": "R-3c", "property": "relaxed structure and ground state", "method": {"name": "rVV10", "program": "VASP 6.6.1", "in_general": "The crystal is relaxed with density functional theory in VASP, a plane-wave PAW code, using rVV10, a nonlocal van der Waals functional, with spin. DFT starts from a learned potential's guess (PET-MAD or PET-OMat) where that lies near the starting structure, and from the starting structure too where the guess goes far. A few collinear magnetic orders are tried wherever a moment survives, and the relaxation keeps the starting symmetry unless such an order lowers it. All this is at 0 K, for perfectly ordered crystals, without zero-point energy, spin–orbit coupling or a Hubbard U. VASP gives the energies, forces and stresses, and our own optimiser moves the atoms and the cell, with the stress corrected for the finite cutoff.", "caveats": ["This functional's exchange is a GGA's, which makes a magnetic insulator's gap far too narrow, or closes it. In our test rev-vdW-DF2 gave NiCl₂ 1.0 eV, where HSE06 gave 4.2.", "The ground state's runs didn't search the filling of the open d or f shell, so a state of lower energy, perhaps with a gap, may have been missed."]}, "notes": ["This functional's exchange is a GGA's, which makes a magnetic insulator's gap far too narrow, or closes it. In our test rev-vdW-DF2 gave NiCl₂ 1.0 eV, where HSE06 gave 4.2."], "caution": "Some of these results are doubtful; see the notes after them.", "values": {"volume_Å3_per_atom": 10.05, "density_g_per_cm3": 4.95, "formation_energy_eV_per_atom": -2.473, "band_gap_eV": 0.0, "magnetic_order": "antiferromagnetic", "net_spin_moment_μB_per_formula_unit": 0.0, "largest_atomic_spin_moment_μB": 1.16}, "structure": {"cell": {"a": 4.932, "c": 14.311}, "sites": [["V", "12c", 0, 0, 0.1565], ["O", "18e", 0.32, 0, 0.25]], "relaxed_in": "rVV10", "starting_structure": "a measured one from the Crystallography Open Database", "before_relaxation": {"space_group": "R-3c", "cell": {"a": 4.942, "c": 14.016}, "sites": [["V", "12c", 0, 0, 0.1533], ["O", "18e", 0.3198, 0, 0.25]]}}, "measured": ["Measured at an unlisted temperature: a = 4.942 Å and c = 14.016 Å (Rozier et al., Zeitschrift für anorganische und allgemeine Chemie 628, 1236, 2002; COD 1532124). The relaxed volume is 1.7% larger. In the measured cell, the relaxed fractional coordinates put every atom within 0.05 Å of its measured place."], "notes_on_the_results": {"notes": ["Relaxed V₂O₃: space group R-3c, 10 atoms in the primitive cell, 10.05 Å³ per atom, 4.95 g/cm³", "Neighbours: V has 6 O (3 at 1.98 and 3 at 2.07 Å) [VO₆ octahedron, angles 83 to 95°]. O has 4 V (2 at 1.98 and 2 at 2.07 Å). The shortest V–V distance is 2.68 Å.", "Formation energy: −2.473 eV per atom, from bcc V (space group Im-3m) and O₂ molecules.", "Magnetism: antiferromagnetic, with no net moment. Spins are opposed in all of the V–V pairs at 2.68 Å and in 1/3 at 2.86 Å. The moments within atomic spheres, whose radii are about 0.4 of each atom's shortest bond and so grow with it, are V ±1.16 μB.", "This is the lowest state found from 17 collinear starts. On the structure to which parallel spins first relaxed, rougher runs with fewer k-points give the states these energies in meV per V, by the share of V–V pairs that are opposed: half at 2.77 Å, all at 2.92 Å and half at 3.74 Å, −68; this order (all at 2.77 Å, 1/3 at 2.92 Å and 2/3 at 3.74 Å), −58; all at 2.77 Å, half at 2.92 Å and half at 3.74 Å, −58; all at 2.77 Å, 2/3 at 2.92 Å and 1/3 at 3.74 Å, −57; parallel (1.5 μB on V), 0. With each relaxed and with the full k-points, this state lies 22 meV per V below parallel spins. The order that is lowest in the list ends 4.6 meV per V above this one. The list leaves out further states, from −55 up.", "This order strains the crystal by up to 0.6% and shifts atoms by up to 0.04 Å, which is averaged out in the structure above. Before that averaging, V has 6 O at 1.95 to 2.08 Å.", "The list's differences are far larger than the final runs', so its states probably have other fillings of the orbitals, and those differences aren't couplings of the spins.", "Band gap (rVV10): none, so it is a metal. The density of states at the Fermi level, averaged over about 0.1 eV, is 0.44 per eV per atom."]}, "run_times": {"this_calculation": ["VASP, rVV10 single point, 17 runs (10 atoms): from 33 s (162 k-points, light settings) to 13 min (448 k-points, spin-polarised) on 16 vCPUs, summing to 44 min.", "VASP, rVV10 single point, 20 runs (20 atoms, spin-polarised): from 85 s (81 k-points, light settings) to 58 min (210 k-points) on 32 vCPUs, summing to 3.9 h.", "The learned potential PET-OMat, finite-difference Hessian to precondition DFT's relaxation, 9 runs: from 10 s to 12 s (both of those: 10 atoms) on 4 vCPUs (AMD EPYC), summing to 97 s.", "VASP, rVV10 relaxation, 6 runs (10 atoms, spin-polarised): from 3.1 min (6×6×6 k-mesh, 3 steps) to 49 min (6×6×6 k-mesh, 5 steps) on 16 vCPUs, summing to 98 min.", "VASP, rVV10 relaxation, 8 runs (20 atoms, spin-polarised): from 11 min to 51 min (both of those: 108 k-points, 5 steps) on 32 vCPUs, summing to 4.2 h.", "VASP, rVV10 single point with band energies (20 atoms, 256 k-points, bands at 197 k-points, spin-polarised): 24 min on 32 vCPUs (AMD EPYC).", "Together these used 312 vCPU-hours."]}}